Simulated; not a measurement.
{"material": "amorphous SiO₂/largely crystalline HfO₂ with an oxide layer of 50% Sc and 50% Ta, at 10.9×10¹⁴ cations/cm²", "family": "thinner and thicker dipole layers between amorphous silica and largely crystalline hafnia", "design": {"dopant": "Ta", "codopant": "Sc", "share": 50, "cations": 12}, "added_cations_1e14_per_cm2": {"Sc": 5.44, "Ta": 5.44}, "method": "Learned potentials made this structure. NEP89 quenched the two films, and PET-MAD relaxed them, and then, with every mass set to 25 u, melted the middle of the stack at 5000 K, held it at 3200 K for 4.5 ps, cooled it to 1400 K in 9 ps and then to 100 K, and relaxed it. r²SCAN at 500 eV (PAW, Γ point, dipole correction) then relaxed it for up to 12 steps, towards 0.12 eV/Å. Atoms tagged 0 stayed where the potentials put them, and those tagged 2 moved as one body. The undoped stacks' and crystalline oxides' values were calculated beforehand in the DFT code, with the same PAW files. A threshold shift is the vacuum step of a blank, which is the same stack with a layer of HfO₂, less this stack's. The blank's layer has as many cations as this one. What HSE06 adds to the blank is taken from a blank with eight. No cell was tested for whether bonds still join the silica to the hafnia.", "check_against_measurements": "At this dose the method failed its check. With La, Al and Y, mean shifts from the blank were 0.37 V off, where predicting no shift gives 0.29, though the three came out in the measured order. From the stack with no layer, which wasn't the check's zero, they were 0.20 V off. The measured values were interpolated or scaled from other doses, and the other elements and quantities are unchecked at this one. Measured with Sc alone, in other stacks: −0.05 V for a whole film of its oxide, with fixed charge taken out (Adachi et al., ECS Transactions 11(4), 157, 2007). Measured with Ta alone, in other stacks: about +0.1 V from a cap of unknown dose (Sato et al., VLSI Symposium 2008).", "limits": "There is no silicon channel, gate metal or fixed charge, and the layer was put at the interface by hand. The potentials have no explicit long-range electrostatics. PET-MAD's energies favour large dipoles more than r²SCAN's do, so it probably exaggerates differences between layers. The slab's free faces can set its gap. The melt's height is fixed by an assumed volume for each oxide, which the added thickness mostly repeats.", "note": "This is one small glass. Its step scatters from glass to glass by 0.6 to 1.2 V, depending on the layer, so only the mean of many is a prediction. A state's shares are as the DFT code divides it among the atoms, and another division would give other shares.", "zero_of_the_shifts": "The blank only adds HfO₂ to HfO₂, which should shift nothing, yet its vacuum step lies 0.41 ± 0.05 V from that of the stack with no layer, for an unknown cause. So the zero of these shifts is unsure by about that much, and those from the blank were mostly more negative than the measured ones. This layer's mean shift is negative from the blank and positive from the stack with no layer, so the calculation doesn't show which way it moves a threshold.", "threshold_shift_of_all_cells_V": {"mean": -0.111, "standard_error": 0.075, "cells": 128, "mean_from_the_stack_with_no_layer": 0.299}, "r2SCAN": {"vacuum_step_hafnia_less_silica_eV": -1.161, "slab_gap_eV": 3.519, "highest_filled_state_shares": {"O": 0.94, "Si": 0.0, "Hf": 0.05, "Sc": 0.0, "Ta": 0.01}, "lowest_empty_state_shares": {"O": 0.33, "Si": 0.01, "Hf": 0.01, "Sc": 0.02, "Ta": 0.63}, "threshold_shift_V": -0.512, "largest_force_left_eV_per_angstrom": 0.105, "dopants": {"Sc": {"effective_coordination_number": 4.96, "oxygen_bond_angstrom": 2.07, "share_of_its_oxygens_on_Si": 0.32, "share_of_its_oxygens_on_Hf": 0.56}, "Ta": {"effective_coordination_number": 4.89, "oxygen_bond_angstrom": 1.93, "share_of_its_oxygens_on_Si": 0.27, "share_of_its_oxygens_on_Hf": 0.46}}, "Si_O_Si_bridges": 42, "oxygens_on_one_Si": 12, "O_O_bonds": 0}, "structure_from_the_learned_potentials": {"cell_angstrom": [10.5, 10.5, 31.0], "elements": "O O O O O Si Si O Si Si Si Si O O O O O O Si O O O Si O Si Si O Si Si O O O O O O Si O O O O Si O O O O Si Si Si O O O Si Si Si O O O O O O O Si O O O Si O O Si Si O O Hf O O O Hf Hf O O O O Hf O O Hf O O Hf O Hf O O O Hf O O O O O Hf Hf O O O O O O O Hf O O O O O O O Hf Hf Hf Hf O O O O O Hf O O Hf Hf O O Hf Hf O O Hf Hf O Hf Hf O O O O O O Sc Sc O Sc Ta O O Sc O Ta Ta O O O O O O Sc Sc O O O O O Ta Ta O Ta O O O O", "tags": "000111011101001011000011101100111010001100010100101011000010011110001111122112112121112111222211122221122222211211121122211122222212112112111221111111111111111111111111111111111111", "positions_angstrom": [[0.65, 7.372, 8.877], [7.923, 1.244, 9.105], [8.606, 9.774, 6.092], [0.809, 2.79, 15.794], [4.704, 9.442, 12.002], [7.565, 6.929, 10.322], [7.054, 9.508, 6.535], [9.719, 7.198, 12.923], [8.001, 2.86, 9.491], [8.408, 6.153, 12.973], [3.577, 5.791, 7.467], [2.221, 10.207, 13.16], [9.646, 9.429, 8.4], [1.666, 3.479, 5.54], [8.833, 7.929, 10.325], [0.365, 2.667, 7.638], [0.357, 3.619, 12.568], [3.8, 7.059, 10.778], [6.63, 6.561, 7.27], [2.725, 1.775, 7.162], [2.504, 6.864, 6.868], [7.392, 6.573, 8.715], [5.569, 3.377, 11.589], [2.459, 0.096, 11.581], [7.873, 0.824, 13.246], [6.426, 0.661, 8.843], [5.37, 0.427, 10.004], [9.942, 2.616, 11.722], [10.016, 9.482, 6.832], [9.395, 3.806, 5.768], [0.286, 1.439, 11.087], [9.222, 3.294, 10.441], [3.362, 1.866, 16.552], [0.58, 0.2, 6.649], [8.686, 9.96, 13.659], [1.262, 1.297, 7.652], [8.175, 3.65, 8.081], [7.003, 2.709, 5.841], [6.643, 3.116, 10.388], [6.253, 7.604, 10.986], [0.353, 3.848, 6.492], [1.536, 0.612, 9.08], [5.041, 6.431, 7.559], [4.909, 1.88, 12.094], [3.737, 4.37, 6.722], [4.844, 7.815, 11.794], [5.783, 1.675, 6.151], [3.136, 2.977, 6.156], [8.859, 1.987, 12.722], [4.432, 2.27, 5.424], [2.296, 7.692, 16.408], [7.929, 3.869, 6.494], [3.342, 5.518, 10.503], [1.194, 0.248, 10.597], [6.676, 9.743, 8.108], [6.801, 7.912, 6.365], [5.627, 1.62, 7.785], [6.175, 0.134, 5.709], [7.23, 6.996, 13.622], [0.434, 5.36, 7.108], [0.163, 8.031, 6.415], [10.138, 8.449, 9.575], [0.395, 9.317, 10.737], [6.95, 0.265, 12.048], [4.467, 7.223, 13.276], [0.928, 6.899, 7.321], [2.892, 5.455, 8.899], [7.207, 5.324, 6.383], [5.41, 0.35, 11.597], [1.74, 4.393, 12.918], [4.519, 4.431, 10.916], [1.341, 5.456, 14.12], [5.012, 2.521, 17.814], [1.584, 0.07, 23.564], [10.328, 8.176, 25.574], [9.593, 3.341, 18.658], [8.712, 10.5, 21.426], [3.332, 1.487, 24.047], [8.247, 8.618, 20.808], [10.202, 1.38, 21.914], [6.833, 0.117, 25.518], [7.086, 3.839, 21.44], [10.33, 6.736, 24.05], [8.684, 5.981, 19.682], [4.055, 4.21, 18.045], [7.255, 5.564, 17.908], [5.08, 7.85, 23.76], [3.305, 0.501, 21.783], [2.245, 9.272, 21.674], [2.841, 7.173, 21.89], [5.081, 9.323, 25.149], [8.592, 5.322, 23.564], [3.331, 0.118, 25.52], [8.578, 7.848, 23.762], [0.005, 2.28, 20.139], [1.119, 6.296, 19.698], [6.998, 1.596, 14.34], [6.827, 8.176, 25.576], [5.08, 2.601, 23.757], [6.832, 5.366, 25.519], [5.081, 4.073, 25.147], [8.654, 5.058, 21.498], [0.671, 0.144, 13.486], [10.334, 5.367, 25.524], [3.331, 5.368, 25.522], [3.332, 8.178, 25.574], [8.592, 0.07, 23.564], [1.583, 5.32, 23.565], [10.333, 0.116, 25.522], [8.29, 2.031, 17.732], [10.26, 6.502, 21.97], [8.581, 2.599, 23.762], [8.52, 3.09, 15.944], [0.239, 9.316, 21.388], [1.59, 10.175, 16.965], [1.58, 7.848, 23.763], [9.09, 5.567, 17.05], [1.796, 5.521, 21.405], [3.329, 6.738, 24.049], [6.828, 6.737, 24.05], [1.581, 9.323, 25.149], [4.902, 8.771, 21.098], [6.837, 6.477, 21.921], [6.373, 9.788, 19.388], [5.086, 0.074, 23.564], [10.333, 2.926, 25.571], [8.581, 9.322, 25.149], [6.829, 2.927, 25.573], [1.584, 2.599, 23.76], [1.583, 4.072, 25.149], [6.414, 7.833, 20.232], [3.333, 2.926, 25.573], [6.911, 0.866, 21.848], [5.438, 4.911, 21.379], [6.83, 1.489, 24.048], [4.839, 1.672, 19.56], [6.869, 3.523, 18.161], [8.584, 4.072, 25.148], [5.18, 0.282, 20.95], [8.692, 4.849, 13.961], [3.084, 5.718, 17.292], [10.332, 1.485, 24.047], [5.082, 5.323, 23.563], [3.464, 4.485, 21.256], [10.306, 8.493, 15.369], [10.028, 0.949, 17.189], [1.846, 8.576, 13.357], [2.326, 9.306, 19.684], [10.367, 5.219, 18.539], [3.993, 2.167, 14.434], [10.485, 4.078, 21.051], [10.252, 4.522, 15.549], [2.881, 8.789, 17.952], [8.034, 5.775, 11.397], [4.367, 9.794, 17.611], [2.654, 7.009, 14.487], [5.881, 5.83, 19.683], [10.115, 9.495, 17.0], [1.541, 1.653, 17.034], [10.39, 8.408, 18.413], [3.683, 7.189, 18.519], [6.769, 7.607, 18.131], [6.695, 5.285, 15.923], [6.557, 1.003, 17.312], [3.317, 0.354, 14.098], [5.786, 6.898, 14.895], [10.065, 7.751, 20.345], [2.136, 5.18, 11.534], [5.441, 3.065, 15.623], [6.203, 3.906, 13.007], [1.544, 2.097, 18.858], [8.908, 1.071, 19.662], [7.047, 3.604, 14.792], [6.358, 9.49, 17.416], [8.272, 9.584, 16.981], [10.244, 8.91, 13.577], [1.198, 5.07, 17.046], [3.997, 5.948, 15.551], [2.894, 3.414, 13.456], [5.91, 8.633, 15.82]]}, "structure_after_r2SCAN": {"cell_angstrom": [10.5, 10.5, 31.0], "elements": "O O O O O Si Si O Si Si Si Si O O O O O O Si O O O Si O Si Si O Si Si O O O O O O Si O O O O Si O O O O Si Si Si O O O Si Si Si O O O O O O O Si O O O Si O O Si Si O O Hf O O O Hf Hf O O O O Hf O O Hf O O Hf O Hf O O O Hf O O O O O Hf Hf O O O O O O O Hf O O O O O O O Hf Hf Hf Hf O O O O O Hf O O Hf Hf O O Hf Hf O O Hf Hf O Hf Hf O O O O O O Sc Sc O Sc Ta O O Sc O Ta Ta O O O O O O Sc Sc O O O O O Ta Ta O Ta O O O O", "tags": "000111011101001011000011101100111010001100010100101011000010011110001111122112112121112111222211122221122222211211121122211122222212112112111221111111111111111111111111111111111111", "positions_angstrom": [[0.65, 7.372, 8.877], [7.923, 1.244, 9.105], [8.606, 9.774, 6.092], [0.934, 2.764, 15.42], [4.691, 9.479, 11.956], [7.559, 6.97, 10.289], [7.054, 9.508, 6.535], [9.823, 7.188, 12.743], [8.011, 2.858, 9.474], [8.489, 6.198, 12.852], [3.577, 5.791, 7.467], [2.272, 10.256, 13.132], [9.646, 9.429, 8.4], [1.666, 3.479, 5.54], [8.806, 7.992, 10.308], [0.365, 2.667, 7.638], [0.477, 3.506, 12.477], [3.784, 7.117, 10.7], [6.63, 6.561, 7.27], [2.725, 1.775, 7.162], [2.504, 6.864, 6.868], [7.392, 6.573, 8.715], [5.571, 3.414, 11.496], [2.44, 0.21, 11.554], [7.847, 0.84, 13.144], [6.426, 0.661, 8.843], [5.316, 0.421, 9.946], [9.925, 2.595, 11.698], [10.016, 9.482, 6.832], [9.395, 3.806, 5.768], [0.074, 1.292, 11.056], [9.23, 3.307, 10.424], [3.519, 1.928, 16.32], [0.58, 0.2, 6.649], [8.743, 10.007, 13.469], [1.262, 1.297, 7.652], [8.175, 3.65, 8.081], [7.003, 2.709, 5.841], [6.632, 3.126, 10.306], [6.248, 7.661, 10.921], [0.353, 3.848, 6.492], [1.536, 0.612, 9.08], [5.041, 6.431, 7.559], [4.917, 1.915, 11.998], [3.737, 4.37, 6.722], [4.838, 7.86, 11.709], [5.783, 1.675, 6.151], [3.136, 2.977, 6.156], [8.793, 2.102, 12.738], [4.432, 2.27, 5.424], [2.299, 7.689, 16.248], [7.929, 3.869, 6.494], [3.36, 5.56, 10.469], [1.161, 0.248, 10.587], [6.676, 9.743, 8.108], [6.801, 7.912, 6.365], [5.627, 1.62, 7.785], [6.175, 0.134, 5.709], [7.334, 7.07, 13.499], [0.434, 5.36, 7.108], [0.163, 8.031, 6.415], [10.139, 8.446, 9.572], [0.436, 9.271, 10.75], [6.964, 0.299, 11.903], [4.501, 7.22, 13.167], [0.928, 6.899, 7.321], [2.892, 5.455, 8.899], [7.207, 5.324, 6.383], [5.4, 0.375, 11.531], [1.823, 4.349, 12.829], [4.553, 4.492, 10.841], [1.381, 5.428, 13.99], [5.131, 2.586, 17.616], [1.808, -0.034, 23.215], [10.553, 8.071, 25.225], [9.663, 3.303, 18.398], [8.927, 10.431, 21.099], [3.556, 1.383, 23.698], [8.408, 8.574, 20.477], [10.424, 1.32, 21.564], [7.057, 0.013, 25.17], [7.302, 3.78, 21.079], [10.554, 6.631, 23.702], [8.876, 5.98, 19.372], [4.161, 4.266, 17.904], [7.43, 5.572, 17.645], [5.304, 7.746, 23.411], [3.498, 0.49, 21.502], [2.452, 9.238, 21.379], [3.039, 7.113, 21.536], [5.305, 9.219, 24.8], [8.816, 5.217, 23.216], [3.555, 0.013, 25.171], [8.802, 7.743, 23.414], [0.172, 2.233, 19.792], [1.378, 6.26, 19.299], [6.874, 1.555, 14.201], [7.051, 8.072, 25.228], [5.305, 2.497, 23.408], [7.056, 5.262, 25.17], [5.305, 3.968, 24.799], [8.851, 5.005, 21.157], [0.732, 0.174, 13.507], [10.558, 5.262, 25.175], [3.555, 5.264, 25.173], [3.556, 8.073, 25.226], [8.816, -0.034, 23.216], [1.807, 5.216, 23.216], [10.557, 0.011, 25.173], [8.388, 1.971, 17.486], [10.484, 6.424, 21.618], [8.805, 2.494, 23.413], [8.624, 3.028, 15.689], [0.422, 9.23, 21.115], [1.707, 10.212, 16.625], [1.804, 7.744, 23.415], [9.263, 5.527, 16.782], [2.003, 5.471, 21.047], [3.554, 6.634, 23.7], [7.053, 6.633, 23.702], [1.805, 9.218, 24.801], [5.045, 8.754, 20.826], [7.046, 6.406, 21.58], [6.479, 9.782, 19.11], [5.31, -0.03, 23.215], [10.557, 2.822, 25.222], [8.806, 9.217, 24.8], [7.053, 2.823, 25.224], [1.808, 2.494, 23.411], [1.808, 3.968, 24.8], [6.548, 7.817, 19.93], [3.557, 2.822, 25.225], [7.139, 0.82, 21.536], [5.638, 4.831, 21.038], [7.054, 1.384, 23.7], [5.049, 1.743, 19.381], [7.009, 3.542, 17.899], [8.808, 3.968, 24.8], [5.375, 0.272, 20.692], [8.776, 4.871, 13.78], [3.159, 5.76, 17.191], [10.556, 1.381, 23.699], [5.306, 5.219, 23.214], [3.665, 4.432, 20.946], [10.305, 8.462, 15.153], [10.179, 1.012, 16.904], [1.909, 8.616, 13.242], [2.453, 9.384, 19.398], [10.531, 5.135, 18.271], [4.213, 2.188, 14.264], [10.703, 4.058, 20.658], [10.373, 4.498, 15.305], [3.015, 8.856, 17.682], [8.042, 5.791, 11.305], [4.473, 9.899, 17.34], [2.694, 6.993, 14.362], [6.049, 5.825, 19.372], [10.236, 9.557, 16.732], [1.679, 1.685, 16.691], [10.511, 8.506, 18.162], [3.919, 7.322, 18.243], [6.935, 7.628, 17.831], [6.837, 5.322, 15.694], [6.604, 1.044, 17.065], [3.41, 0.385, 14.024], [5.852, 6.914, 14.739], [10.232, 7.712, 20.031], [2.154, 5.195, 11.472], [5.549, 3.186, 15.483], [6.234, 3.944, 12.88], [1.701, 2.141, 18.517], [9.08, 0.992, 19.342], [7.158, 3.63, 14.615], [6.467, 9.535, 17.145], [8.38, 9.749, 16.744], [10.295, 8.933, 13.375], [1.349, 4.951, 16.798], [4.061, 5.989, 15.443], [3.042, 3.453, 13.341], [5.972, 8.692, 15.566]]}, "run_times": ["melt and quench of 2 cells with the learned potential PET-MAD, 64 runs (180 atoms): 2,666 to 7,675 s each on 4 vCPUs (AMD EPYC, Intel Xeon).", "r²SCAN relaxation, 128 runs (180 atoms): 144 to 955 s each on 16 vCPUs (AMD EPYC, Intel Xeon).", "HSE06 single point, 4 runs (180 atoms): 532 to 933 s each on 16 vCPUs (AMD EPYC)."]}